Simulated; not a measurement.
{"formula": "YIr2AlB", "space_group": "Cmcm", "property": "Mössbauer parameters", "of": {"nucleus": "193Ir"}, "method": {"name": "r²SCAN", "program": "dft", "known_error": "These runs use's own PAW data, which differ from the ground state's."}, "notes": ["Spin–orbit coupling is left out, which can move the gradients at and beside Ir. In our tests it moved some heavy elements' by next to nothing, and Bi's in Bi₂Se₃ by over half."], "structure": {"cell": {"a": 3.978, "b": 11.231, "c": 7.258}, "sites": [["Y", "4c", 0, 0.4466, 0.25], ["Ir", "8f", 0, 0.1657, 0.059], ["Al", "4c", 0, 0.7283, 0.25], ["B", "4a", 0, 0, 0]], "relaxed_in": "r²SCAN", "starting_structure": "a calculated one from the Alexandria database"}, "values": {"sites": {"Ir": {"isomer_shift_mm_per_s": 0.8, "quadrupole_splitting_mm_per_s": -3.11, "Vzz_1e21_V_per_m2": -20.1, "asymmetry": 0.09, "Vzz_axis": "at 85° to its shortest bond (to B)"}}}, "ground_state": {"method": "r²SCAN", "program": "dft", "energy_above_hull_meV_per_atom": 56, "magnetic_order": "none"}, "notes_on_the_results": {"notes": ["The parameters are for atoms at rest. Velocities are for the γ ray of 73 keV. The splitting has the sign of eQVzz, for the ground level's tabulated quadrupole moment Q of +751 mb (Stone, IAEA, INDC(NDS)-0833, 2021).", "By Löwdin's projections in the DFT code, Ir's d orbitals hold 8.00 electrons, and dxy + dx²−y² − (dxz + dyz)/2 − dz² is −0.11, with z along the axis of Vzz. These counts move charge from anions to cations, so they compare only between sites with like neighbours, and to about 0.03 electron. A positive imbalance makes Vzz more positive, but uneven p orbitals, which aren't counted, often outweigh it.", "The isomer shift is against Ir metal, from the density at the nucleus by a straight line that is fitted to the measured shifts of 7 sites. So few sites make the known error itself unsure, and five of them are complex ions, which we calculated in salts of our own choice."]}, "run_times": {"this_property": ["r²SCAN single point with electric field gradients (10 atoms, 2,400 k-points): 4.0 min on 4 vCPUs (Intel Xeon).", "r²SCAN single point with electric field gradients on a coarser k-mesh as a check (10 atoms, 1,152 k-points): 63 s on 4 vCPUs (Intel Xeon).", "r²SCAN single point (10 atoms, 540 k-points): 15 s on 4 vCPUs (AMD EPYC).", "Together these used 21 vCPU-minutes."]}}